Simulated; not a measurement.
{"formula": "RuIn3", "space_group": "P4_2/mnm", "property": "the gap's shift by zero-point motion and by warming, and its slope", "method": {"name": "the gap with temperature, starting from the crystal as relaxed in r²SCAN", "program": "VASP 6.6.1; our DFT code; the learned potential PET-OMAD; the learned potential PET-MAD", "settings": {"functional": "r2SCAN"}, "run_in": "r²SCAN", "by_quantity": ["band gap: r²SCAN's gap plus its shift to 300 K, by r²SCAN's harmonic phonons, and in part a learned potential's expansion of a structure that it relaxed and DFT didn't", "slope of the gap with temperature, zero-point shift of the gap: r²SCAN's harmonic phonons, and in part a learned potential's expansion of a structure that it relaxed and DFT didn't"], "in_general": "Second-order perturbation theory (Allen, Heine and Cardona, non-adiabatic) shifts the ground state's band edges by PBEsol's or r²SCAN's harmonic phonons, corrected for long polar waves. Thermal expansion comes from a learned potential, which relaxes the crystal itself, and its effect from the ground state's method. Anharmonicity, spin–orbit coupling and excitons are omitted. PBE's zero-point shifts mostly lie within 25% of measured ones (Miglio and others, 2020), and slopes are usually too gentle. A run that names no functional takes r²SCAN where the tool allows that for the crystal, and otherwise PBEsol. In our tests on 15 crystals, r²SCAN's zero-point shifts were 40% over measured ones at the median. PBEsol's shifts are ABINIT's or Quantum ESPRESSO 7.5's, with our own pseudopotentials. r²SCAN's are VASP's, from displaced supercells. Our scripts join the sums and work out α, the expansion, supercells' force constants and, outside ABINIT, the longest waves."}, "structure": {"cell": {"a": 7.023, "c": 7.298}, "sites": [["Ru", "4f", 0.1561, 0.1561, 0], ["In", "4c", 0, 0.5, 0], ["In", "8j", 0.3449, 0.3449, 0.2636]], "relaxed_in": "r²SCAN", "starting_structure": "a calculated one from the Materials Project"}, "values": {"zero-point_shift_of_the_gap_with_r²SCAN's_phonons_in_meV": -41, "shift_of_the_gap_at_300_K_from_the_static_crystal's_with_r²SCAN's_phonons_in_meV": -116, "change_of_the_gap_with_temperature_near_300_K_with_r²SCAN's_phonons_in_meV/K": -0.329, "change_of_the_gap_with_temperature_near_300_K_at_a_fixed_lattice_with_r²SCAN's_phonons_in_meV/K": -0.37, "zero-point_shift_of_the_gap_at_a_fixed_lattice_with_r²SCAN's_phonons_in_meV": -46, "shift_of_the_gap_at_300_K_at_a_fixed_lattice_with_r²SCAN's_phonons_in_meV": -130, "band_gap_at_300_K_with_r²SCAN's_phonons_in_eV": 0.27, "Fröhlich_coupling_α_of_the_more_strongly_coupled_carrier_with_r²SCAN's_phonons": 0.4}, "notes_on_the_results": {"notes": ["The gap with temperature, by the non-adiabatic theory of Allen, Heine and Cardona in VASP, with r²SCAN's electrons and harmonic phonons in the ground state's own cell. Between the ground state's band edges this calculation has a gap of 0.39 eV.", "At a fixed lattice, zero-point motion moves the valence edge (at a point near k = (0.46, 0.42, 0.5)) by +17 meV and the conduction edge (at a point near k = (0, 0, 0.4)) by −29, and so the gap by −46. At 300 K these are +42, −88 and −130 meV.", "For comparison, the long-range field of polar phonons alone would bind a hole by 7 meV (α = 0.29, with ⟨√m⟩² = 0.43 electron masses), and an electron by 9 meV (α = 0.38, with ⟨√m⟩² = 0.75 electron masses). That is Fröhlich's αħω, with ε∞ = 21.7, ε₀ = 35.9 and a mean polar phonon of 23 meV. The Born charges and ε∞ are by perturbation theory in our DFT code, with r²SCAN.", "The phonons' mean energy is 16 meV. The atoms' root mean square displacements along one axis at 0 and 300 K are, in pm: Ru 3.2 and 6.4; In 3.9 and 9.3.", "The thermal expansion is by the quasi-harmonic approximation to first order, in the learned potential PET-OMAD, on a structure that the potential relaxed and DFT didn't. Put on the ground state's own cell, it changes the volume by +0.29% at 0 K and +0.81% at 300 K, by which temperature it has changed a by +0.19% and c by +0.42%. In r²SCAN that moves the gap by +5 and +14 meV, with a slope of +0.041 meV/K near 300 K. A second learned potential, PET-MAD, gives its own expansion, likewise of a structure that it relaxed, by which the gap in r²SCAN moves by +2 and +7 meV, with a slope of +0.020 meV/K. Such potentials' expansions are typically 10 to 20% off measurement, and they often err on which axis expands more.", "In all, the gap lies −41 meV from the static crystal's at 0 K, and −116 meV at 300 K. Near 300 K it changes by −0.329 meV/K: −0.370 by vibrations and +0.041 by expansion. With r²SCAN's static gap of 0.39 eV, that leaves 0.27 eV at 300 K.", "The phonons were calculated in one supercell, of 64 atoms and with one wave vector for its electrons, and interpolated to a mesh of 10×10×12, with a correction for longer polar waves. Halving that mesh moves the shifts at 0 and 300 K by 4 and 0 meV, and the slope by 0.02 meV/K. The valence edge's shift was taken 0.05 Å⁻¹ from it, at the nearest point that the sums' meshes hold, which makes it less sure. The conduction edge's shift was taken 0.06 Å⁻¹ from it, at the nearest point that the sums' meshes hold, which makes it less sure. The gap is narrower than any on which the supercell's one wave vector has been tested, so that may screen the vibrations wrongly."], "on_the_method": {"caveats": ["A second learned potential, PET-MAD, gives its own expansion, likewise of a structure that it relaxed, by which the gap in r²SCAN moves by +2 and +7 meV, with a slope of +0.020 meV/K. Such potentials' expansions are typically 10 to 20% off measurement, and they often err on which axis expands more."]}}, "run_times": {"this_calculation": ["Our DFT code, r²SCAN DFPT permittivity and Born charges with their ground state (16 atoms, 108 k-points, further k-points of its own for the field's response): 41 s on 16 vCPUs (AMD EPYC).", "The learned potential PET-OMAD, relaxation, and quasi-harmonic phonons in supercells (16-atom unit cell): 84 s on 4 vCPUs (Intel Xeon).", "Our DFT code, r²SCAN single point, 7 runs (16 atoms, 108 k-points): 13 to 15 s each on 4 vCPUs (AMD EPYC), summing to 96 s.", "Our DFT code, r²SCAN single point with band energies, 6 runs (16 atoms, 108 k-points, bands at 26 k-points): 8 to 16 s each on 16 vCPUs, summing to 72 s.", "Our DFT code, r²SCAN single point with band energies, 5 runs (16 atoms): from 11 s (54 k-points, bands at 26 k-points) to 21 s (108 k-points, bands at 7 k-points) on 4 vCPUs, summing to 80 s.", "The learned potential PET-MAD, relaxation, and quasi-harmonic phonons in supercells (16-atom unit cell): 2.8 min on 4 vCPUs (Intel Xeon)."]}}